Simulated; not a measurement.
{"formula": "Ag3BiS3", "space_group": "R3c", "property": "lattice thermal conductivity", "of": {"temperature_K": 300}, "method": {"name": "harmonic phonons by finite displacements in r²SCAN", "program": "Our DFT code for the forces and phonopy 4.13 for the interpolation, with our own scripts for the force constants and sums", "known_error": "In our tests of r²SCAN, 11 of 136 crystals with a measured structure had an imaginary mode, and in 7 crystals whose lowest mode was at 20i to 73i cm⁻¹, VASP's lay within 9 cm⁻¹ of it."}, "notes": ["Wavevectors q are in the reciprocal axes of the conventional cell.", "The vibrations are calculated without spin–orbit coupling, which can shift them with such heavy atoms.", "The remaining notes are on the crystal's structure and ground state.", "r²SCAN puts Cu's and Ag's filled d levels too high, so such a compound's gap is typically 0.6 to 1.1 eV too narrow, and can close.", "With spin–orbit coupling a gap in r²SCAN is usually too narrow, so it needn't be nearer the real one than the gap without."], "caution": "The crystal's structure or ground state is in some doubt; see the notes after the results.", "values": {"conductivity_W_per_m_K": null}, "structure": {"cell": {"a": 11.272, "c": 8.706}, "sites": [["Ag", "18b", 0.0329, 0.4004, 0], ["Bi", "6a", 0, 0, 0.1533], ["S", "18b", 0.2253, 0.1202, 0.4959]], "relaxed_in": "r²SCAN", "starting_structure": "a calculated one, made by putting other elements into a structure from the Materials Project or the Crystallography Open Database and relaxing it with the learned potential PET-OMat"}, "ground_state": {"method": "r²SCAN", "program": "our DFT code", "energy_above_hull_meV_per_atom": 16, "magnetic_order": "none"}, "notes_on_the_results": {"notes": ["No conductivity was calculated, since the Boltzmann equation needs every phonon to be real.", "There are imaginary modes at 1 of the 5 wavevectors that were calculated. The lowest calculated mode is 9i cm⁻¹ at q = (0, 1/2, 1/4). It has 81% of its kinetic energy on Ag and 12% on Bi, and moves the atoms mostly perpendicular to c. Ag moves furthest. So the crystal would probably distort at 0 K, unless zero-point motion prevents it. Heat can make such a structure stable, which harmonic phonons can't show.", "The remaining notes are on the crystal's structure and ground state.", "The crystal's relaxation moved far from the starting structure.", "Another structure of this formula, one built by analogy with a form of Ag₃SbS₃, in space group P2_1/c, lies 11 meV per atom below the crystal."]}, "run_times": {"this_property": ["Our DFT code, r²SCAN single point, 2 runs (14 atoms): 27 s (128 k-points) and 54 s (96 k-points) on 4 vCPUs (AMD EPYC).", "Our DFT code, r²SCAN single point, 84 runs: from 13 s (14 atoms, 128 k-points) to 2.5 min (56 atoms, 24 k-points) on 16 vCPUs, summing to 83 min.", "Our DFT code, r²SCAN DFPT permittivity and Born charges with their ground state (14 atoms, 54 k-points, further k-points of its own for the field's response): 25 s on 16 vCPUs (AMD EPYC).", "phonopy, phonon spectrum and thermal properties from given force constants (14 atoms): 2 s on 4 vCPUs (AMD EPYC).", "phonopy, phonon density of states from given force constants (14 atoms): 2 s on 4 vCPUs (AMD EPYC).", "Together these used 22 vCPU-hours."]}}